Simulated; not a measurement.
{"formula": "MgTe0.244Se0.756", "space_group": "F-43m", "property": "random alloy", "of": {"alloy": "MgTe1-xSex", "x": 0.756}, "method": {"name": "r²SCAN+rVV10 on a special quasirandom cell of 90 atoms, at 0 K and without the entropy of mixing; the gap is HSE06's without spin–orbit coupling, self-consistent on one k-point, plus what a dense mesh adds in the end members, and with degenerate band edges averaged", "program": "The DFT code, and icet 4.0 for the arrangement", "known_error": "In our tests on 14 alloys of tetrahedral semiconductors, the gap (with spin–orbit coupling, where that was calculated) was on average 0.2 eV narrower than the measured one (mostly at low temperature); and six alloys' interaction parameters lay on average 0.03 eV from those fitted to phase diagrams, usually above."}, "notes": ["The distances are means over each shared site's 4 nearest atoms.", "The formation energy is relative to hcp Mg, trigonal Se and trigonal Te."], "caution": "Some of these results are doubtful; see the notes after them.", "structure": {"cell": {"a": 6.049}, "sites": [["Mg", "4a", 0, 0, 0], [{"Te": 0.244, "Se": 0.756}, "4c", 0.25, 0.25, 0.25]], "relaxed_in": "r²SCAN+rVV10", "starting_structure": "one between the relaxed MgTe and MgSe, both begun in the structure of MgTe, which is a calculated one from the Open Quantum Materials Database"}, "values": {"band_gap_eV": 3.09, "band_gap_with_spin_orbit_eV": null, "gap_type": null, "bowing_at_this_x_eV": null, "end_members_gaps_in_this_structure_eV": {"MgTe": 3.33, "MgSe": 3.67}, "mixing_energy_meV_per_atom": 11.8, "interaction_parameter_eV_per_shared_site": 0.128, "formation_energy_eV_per_atom": -1.335, "density_g_per_cm3": 3.46, "volume_Å3_per_atom": 27.67, "volume_above_vegards_law_percent": -0.2, "mean_nearest_neighbour_distances_Å": {"Mg–Te": 2.75, "Mg–Se": 2.58}}, "ground_state": {"method": "r²SCAN+rVV10", "program": "dft", "energy_above_hull_meV_per_atom": 30}, "notes_on_the_results": {"notes": ["The valence top has only 40% of its weight at Γ, unlike an end member's, so the gap counts as neither direct nor indirect. It may be narrower in a larger cell.", "The gap with spin–orbit coupling has no value, since the valence top's levels lie 0.17 eV apart in this cell, and the coupling moves them differently. Taken as it stands, the coupling's change of −0.16 eV would give 2.93 eV.", "The bowing has no value, since a band edge is unlike the end members'. Taken as they stand, the gaps would give 2.66 eV.", "Among measured and predicted phases the hull is of MgSe (Fm-3m) and MgTe (P6_3mc), and lies 18 meV per atom below the end members in this structure, from which the mixing energy is taken.", "The structure is the supercell's average, in MgTe's symmetry, and the atoms lie up to 0.28 Å from its sites. A learned potential took the relaxation's first steps, and DFT finished it."]}, "run_times": {"this_property": ["r²SCAN+rVV10 single point, 3 runs (2 atoms): from 2 s (5×5×5 k-mesh) to 6 s (8×8×8 k-mesh) on 4 vCPUs, summing to 12 s.", "r²SCAN+rVV10 relaxation (2 atoms, 5×5×5 k-mesh, 4 steps): 3 s on 4 vCPUs (Intel Xeon 6975P-C).", "r²SCAN+rVV10 single point with band energies, 2 runs (2 atoms, 5×5×5 k-mesh): 2 s (bands at 47 k-points) and 2 s (bands at 11 k-points) on 4 vCPUs (AMD EPYC).", "r²SCAN+rVV10+SOC single point with band energies, 2 runs (2 atoms, 5×5×5 k-mesh): 3 s (bands at 8 k-points) and 3 s (with a search for the band edges over many further k-points) on 4 vCPUs (AMD EPYC).", "The learned potential PET-MAD, first guess at the structure, which DFT may not use (2 atoms): 12 s on 4 vCPUs (AMD EPYC).", "r²SCAN+rVV10 single point, 4 runs (2 atoms): from 4 s (9×9×9 k-mesh) to 10 s (360 k-points) on 4 vCPUs, summing to 27 s.", "r²SCAN+rVV10 relaxation (2 atoms, 6×6×6 k-mesh, 4 steps): 5 s on 4 vCPUs (Intel Xeon).", "r²SCAN+rVV10 relaxation (90 atoms, 2×2×2 k-mesh, 4 steps): 4.2 min on 16 vCPUs (Intel Xeon).", "r²SCAN+rVV10 single point with band energies, 4 runs (2 atoms): from 3 s (6×6×6 k-mesh, bands at 2 k-points) to 5 s (45 k-points, bands at 3 k-points) on 4 vCPUs (Intel Xeon), summing to 16 s.", "r²SCAN+rVV10 single point with band energies (90 atoms, 1 k-point, bands at 1 k-point): 26 s on 16 vCPUs (Intel Xeon).", "The learned potential PET-MAD, relaxations of the shaken end members, with the choice of their supercell (90 atoms): 52 s on 4 vCPUs (AMD EPYC).", "HSE06 single point with band energies, 4 runs (2 atoms, bands at 3 k-points): from 6 s (4×4×4 k-mesh) to 11 s (45 k-points) on 16 vCPUs (Intel Xeon), summing to 32 s.", "icet and the learned potential PET-MAD, search for a special quasirandom structure, and its relaxation to start DFT from (90 atoms): 54 s on 4 vCPUs (AMD EPYC).", "r²SCAN+rVV10+SOC single point with band energies, 2 runs (2 atoms, 45 k-points, bands at 3 k-points): 7 to 8 s each on 4 vCPUs (Intel Xeon).", "r²SCAN+rVV10+SOC single point with band energies (90 atoms, 1 k-point, bands at 1 k-point): 1.8 min on 16 vCPUs (Intel Xeon).", "HSE06 single point with unfolded bands (90 atoms, 1 k-point, bands at 1 k-point): 13 min on 32 vCPUs (Intel Xeon).", "Together these used 9.2 vCPU-hours.", "Of these, the runs added for a random alloy's supercell (methods run: r²SCAN+rVV10, a learned potential, HSE06, r²SCAN+rVV10+SOC) used 9.1 vCPU-hours.", "A calculation may also rest on runs that weren't added for it.", "Its runs, timed or not, include those on its pure end members."]}}